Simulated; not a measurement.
{"formula": "Li2UV2S6", "space_group": "C2/m", "property": "electric field gradients and quadrupole couplings", "method": {"name": "r²SCAN", "program": "dft", "known_error": "In our tests on 74 crystals, none a known magnet or with a U, 83 quadrupole couplings lay typically 10% from the measured ones, but small ones can be far off, and in four salts with nearly degenerate d orbitals Fe's Mössbauer splittings were mostly 1.6 to 3 times too large."}, "notes": ["The gradients are for atoms at rest. Vzz is the tensor's principal value of largest size. A coupling is the size of eQVzz/h, for the isotope's tabulated quadrupole moment Q (Stone, IAEA, INDC(NDS)-0833, 2021). A site's number counts its element's sites in the structure's order.", "Spin–orbit coupling is left out, which can move the gradients at and beside U. In our tests it moved some heavy elements' by next to nothing, and Bi's in Bi₂Se₃ by over half.", "The gradients are those of the magnetic state, whose order, uneven filling of the orbitals or slight distortion can give a site a gradient or an asymmetry that the structure's symmetry forbids. Where it makes a site's atoms differ, the largest is given. An NQR line leaves out the hyperfine field of that order, which would split it.", "The remaining notes are on the crystal's structure and ground state.", "A partly filled 5f shell has several states in r²SCAN, and a calculation can end in one that is up to 0.1 eV per atom above the lowest, with another gap and another ranking of the magnetic orders.", "The ground state's moments on uranium are the spins alone, without the orbital moments that spin–orbit coupling brings. The real moments on uranium, and their order, may be quite different, or they may vanish.", "r²SCAN puts the filled 5f levels of uranium too high and the empty ones too low, so the real gap may be much wider than r²SCAN's.", "r²SCAN can choose the wrong magnetic order, or give one to a crystal that really has none."], "caution": "The crystal's structure or ground state is in some doubt; see the notes after the results.", "structure": {"cell": {"a": 6.277, "b": 10.758, "c": 6.489, "beta": 108.05}, "sites": [["Li", "4g", 0, 0.173, 0], ["U", "2c", 0, 0, 0.5], ["V", "4h", 0, 0.3446, 0.5], ["S", "4i", 0.2723, 0, 0.2577], ["S", "8j", 0.2554, 0.3205, 0.2727]], "relaxed_in": "r²SCAN", "starting_structure": "a calculated one from the Alexandria database"}, "values": {"sites": {"Li": {"Vzz_1e21_V_per_m2": -0.016, "asymmetry": 0.41, "isotope": "7Li", "quadrupole_coupling_size_MHz": 0.015, "highest_NQR_line_MHz": 0.008}, "U": {"Vzz_1e21_V_per_m2": null}, "V": {"Vzz_1e21_V_per_m2": -3.29, "asymmetry": 0.77, "Vzz_axis": "towards a neighbouring S", "isotope": "51V", "quadrupole_coupling_size_MHz": 4.14, "highest_NQR_line_MHz": 0.83}, "S1": {"Vzz_1e21_V_per_m2": -3.73, "asymmetry": 0.4, "isotope": "33S", "quadrupole_coupling_size_MHz": 6.25, "highest_NQR_line_MHz": 3.21}, "S2": {"Vzz_1e21_V_per_m2": -2.99, "asymmetry": 0.7, "isotope": "33S", "quadrupole_coupling_size_MHz": 5.01, "highest_NQR_line_MHz": 2.7}}}, "ground_state": {"method": "r²SCAN", "program": "dft", "energy_above_hull_meV_per_atom": 0, "magnetic_order": "antiferromagnetic", "kind_of_order_is_decided_in_this_method": false}, "notes_on_the_results": {"notes": ["In 10²¹ V/m², Vzz comes out as +7.58 (asymmetry 0.45) at U. That isn't given as a value, since the f shell may be partly filled, and this calculation can't be relied on for which of its orbitals are filled.", "By Löwdin's projections, V's d orbitals hold 3.66 electrons, and dxy + dx²−y² − (dxz + dyz)/2 − dz² is −0.26, with z along the axis of Vzz. These counts move charge from anions to cations, so they compare only between sites with like neighbours, and to about 0.03 electron. A positive imbalance makes Vzz more positive, but uneven p orbitals, which aren't counted, often outweigh it.", "The remaining notes are on the crystal's structure and ground state.", "The magnetic order is undecided, since the lowest states are too close to rank with confidence.", "The gap depends on the order: in r²SCAN and on the same k-points, another state, with a net moment of 6.0 μB per formula unit, has a gap that is 0.11 eV narrower."]}, "run_times": {"this_property": ["r²SCAN single point with electric field gradients (22 atoms, 96 k-points, spin-polarised): 43 s on 16 vCPUs (Intel Xeon).", "r²SCAN single point (22 atoms, 96 k-points, spin-polarised): 63 s on 16 vCPUs (Intel Xeon).", "Together these used 28 vCPU-minutes."]}}